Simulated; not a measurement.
{"formula": "Si", "space_group": "P6_3/mmc", "property": "band gap under pressure", "method": {"name": "r²SCAN, from cells of slightly less and more volume with the shape and atoms relaxed, at 0 K", "program": "dft", "known_error": "In our tests of r²SCAN on nine mostly stiff crystals without moments, the gap's dE/d ln V was on average 1.0 eV from the measured one and its dE/dP 7 meV per GPa, though a soft crystal's error per GPa can be many times that."}, "caution": "The crystal's structure or ground state is in some doubt; see the notes after the results.", "values": {"gap_slope_with_pressure_meV_per_GPa": -21.9, "gap_slope_with_log_volume_eV": 2.12, "least_direct_gap_slope_with_log_volume_eV": -2.98, "hydrostatic_bulk_modulus_GPa": 96.8}, "measured": ["Measured on Si (diamond, Fd-3m): bulk modulus 97.83 GPa (single crystal, from stiffness constants).", "Measured on Si (diamond, Fd-3m): bulk modulus 97.9 GPa (isothermal).", "Measured on Si (Fd-3m): bulk modulus 98 GPa (isothermal).", "Measured on Si (Fd-3m): pressure slope of the gap -14 meV/GPa.", "Measured on Si (Fd-3m): pressure slope of the gap -14.1 meV/GPa (indirect).", "Measured on Si (Fd-3m): pressure slope of the gap -14.1 meV/GPa."], "structure": {"cell": {"a": 3.832, "c": 6.341}, "sites": [["Si", "4f", "1/3", "2/3", 0.0631]], "relaxed_in": "r²SCAN", "starting_structure": "a calculated one from the Materials Project"}, "ground_state": {"method": "r²SCAN", "program": "dft", "energy_above_hull_meV_per_atom": 13, "band_gap_eV": 0.61, "magnetic_order": "none"}, "notes_on_the_results": {"notes": ["With 2% less and more volume (steps of 0.02 in ln V), and the shape and atoms relaxed, the pressure changes by +2.02 and −1.86 GPa, which is a bulk modulus of 96.8 GPa. Each 1% of volume changes a by 0.34% and c by 0.32%.", "The r²SCAN gap changes by −44 meV when squeezed and by +41 meV when stretched, so dE/d ln V is 2.12 eV and dE/dP is −21.9 meV per GPa.", "The least direct gap changes by +59 meV when squeezed and by −60 meV when stretched, so its dE/d ln V is −2.98 eV and its dE/dP is 30.7 meV per GPa.", "The remaining notes are on the crystal's structure and ground state.", "Another structure of this formula, a measured one (COD 4104917) in space group Fd-3m, lies 13 meV per atom below the crystal.", "At its size, the gap in r²SCAN is typically 20 to 40% too narrow, by our tests, and can be under half the real one."]}, "run_times": {"this_property": ["r²SCAN relaxation in a fixed cell, 5 runs (4 atoms, 600 k-points): from 3 s (1 step) to 6 s (2 steps) on 4 vCPUs, summing to 23 s.", "r²SCAN single point with band energies, 3 runs (4 atoms, 320 k-points, bands at 48 k-points): 2 to 3 s each on 4 vCPUs (AMD EPYC), summing to 8 s.", "Together these used 2.1 vCPU-minutes."]}}